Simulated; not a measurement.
{"formula": "Sr12Bi4PN3", "space_group": "Im-3m", "property": "phonon-limited carrier mobility", "of": {"carriers": "holes"}, "method": {"name": "An attempt at the Boltzmann equation with all phonons and electron–phonon matrix elements in PBEsol at the structure given", "program": "ABINIT 10.8.3"}, "notes": ["The remaining notes are on the crystal's structure and ground state.", "The ground state's two gaps alone don't show whether spin–orbit coupling has inverted the bands.", "Without spin–orbit coupling, the gap in r²SCAN+rVV10 of a compound of Pb, Bi or Po can be far wider than the real one, as it is in PbTe and Bi₂Te₃.", "With spin–orbit coupling a gap in r²SCAN+rVV10 is usually too narrow, unless the bands are inverted, so it needn't be nearer the real one than the gap without."], "caution": "Some of these results are doubtful; see the notes after them.", "structure": {"cell": {"a": 10.656}, "sites": [["Sr", "12d", 0.25, 0, 0.5], ["Sr", "12e", 0.2653, 0, 0], ["Bi", "8c", 0.25, 0.25, 0.25], ["P", "2a", 0, 0, 0], ["N", "6b", 0, 0.5, 0.5]], "relaxed_in": "r²SCAN+rVV10", "starting_structure": "a calculated one from the Alexandria database"}, "values": {"drift_mobility_300K_cm2_per_V_s": null}, "ground_state": {"method": "r²SCAN+rVV10", "program": "our DFT code", "energy_above_hull_meV_per_atom": 39, "magnetic_order": "none"}, "notes_on_the_results": {"notes": ["No value is given, since we calculate the scattering in PBEsol, in which this crystal's valence and conduction bands overlap or lie under 0.1 eV apart, or else meet once spin–orbit coupling is added."], "on_the_method": {"known_error": "It leaves out defects, dopants, polarons and two-phonon scattering, and our tests, in which ten mobilities came out 0.7 to 3.2 times those measured, had no run that failed a check, as this one did."}}, "run_times": {"this_property": ["ABINIT, PBEsol search for band valleys with its ground state (20 atoms): 50 min on 32 vCPUs (AMD EPYC)."]}}